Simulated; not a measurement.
{"step": "SiH2SiH2* → 2 SiH2*", "face": "Mo₅Si₃(110)", "about": "Part of a network of reactions for the thermal atomic layer deposition of Mo5Si3 on itself. The slab was cut from the crystal at rev-vdW-DF2's lattice (a = 9.661, c = 4.905 Å), and is 6.8 Å thick, with its lowest 39% of atoms held and Si outermost. In rev-vdW-DF2 it had the lowest surface energy of 18 endings of 3 low-index faces that aren't polar, each in its smallest cell, at chemical potentials midway between those of the film's equilibria with its two neighbouring solids. In rev-vdW-DF2's tests of this slab with Cl, CO and an adatom, a finer k-mesh than the energies' moved an energy of adsorption by up to 0.01 eV (0.7%), a wider cell (where the site was the same) by 0.010 eV (0.5%), and more held layers by 0.11 eV (5.8%), where the percentages are of those energies' mean size.", "method": "Plane-wave PAW DFT in our DFT code. rev-vdW-DF2 made the structures and vibrations, from starts that learned potentials proposed, and r²SCAN+rVV10, optB88-vdW and RPBE are single points on those structures. optB88-vdW is close kin to rev-vdW-DF2, so their agreement shows little, and RPBE has no dispersion, so it binds large fragments too weakly. A star marks what is adsorbed. Each fragment is alone in its cell on a clean face, where a film that grows is crowded and rough. Energies are electronic, with no zero-point energy unless they say so. The slab is Mo30Si24, with its lowest 21 atoms held, in a cell of 1.01 nm² by 22.5 Å, with a dipole correction. Its k-mesh is 2×2 shifted for structures and 3×3 for energies, which are extrapolated from a Gaussian smearing of 0.2 eV. Each energy had a search for lower electronic states. rev-vdW-DF2's also tested for a magnet, and the other methods have spin only where it found one. Wavenumbers are with the slab held still, so by the reduced mass the stretch of a bond to one of its atoms is too low, by up to about half where that atom is much the lighter. Reactants and products are each at their lowest found, and apart, from runs that aren't among those timed here. Atoms count as bonded within 1.22 times the sum of their covalent radii plus 0.1 Å, and hollows of different stacking aren't told apart.", "search": "The learned potential PET-MAD began 18 scans and 40 guesses with the bonds half made, and refined the lowest, which it also tried at 24 other places. Another learned potential climbed from 32 copies of the lowest tops. DFT tried 1 of the lowest paths, and a lower one may exist. Moves between sites and conformers are taken to be faster than the step. One calculator jumped between all these structures, which is the likely cause of any warning on its trajectory's energy.", "known_errors": ["Against 15 barriers of small molecules on Ru, Rh, Ir and NiAl, derived from measurements (three are those of functionals that match molecular beams, one of them RPBE), the mean absolute error was 0.41 eV (46% of the mean size) in rev-vdW-DF2, 0.50 (55%) in r²SCAN+rVV10, 0.35 (39%) in optB88-vdW and 0.16 (18%) in RPBE. On average rev-vdW-DF2 put the 7 from the gas 0.56 eV (77%) too low, the 5 splittings on the surface 0.29 eV (31%) too low and the 3 recombinations 0.28 eV (22%) too high. In rev-vdW-DF2, 29 differences between them of over 0.2 eV (0.87 on average) were 58% off, and 86% had the right sign. So rev-vdW-DF2 missed our pass mark (0.2 eV and 25%, with differences under 50% off and 85% right in sign). RPBE met it. Trends between faces are barely tested. No measured case had a halogen, a precursor or a large ligand, or was on Mo or a silicide.", "A random 162 steps were searched again on PET-MAD alone, about three times as hard and from another seed. In rev-vdW-DF2 its top was over 0.1 eV lower (about 14% of a typical barrier) in 24, and that much higher in 11. Only 10 of the lower ones were converged saddles that lead to the products, and those were at most 0.5 eV lower.", "As a test of the program alone, VASP made r²SCAN+rVV10 single points on the same structures for 1099 steps of smaller fragments without spin. Its barriers differed from our DFT code's by a mean 0.004 eV (0.6% of their mean size), and by at most 0.03."], "outcome": "The top is a saddle that was converged on DFT's forces, with a negative curvature along its mode. DFT relaxations from its two sides gave the structures before and after it. Those could stop at 0.05 eV/Å, so either may be a shelf and no true minimum.", "top_above_the_reactants_eV": {"rev-vdW-DF2": 0.25, "r²SCAN+rVV10": 0.22, "optB88-vdW": 0.37, "RPBE": 0.36, "range": "0.15 eV, 50% of their mean size (0.15 eV without RPBE)"}, "reaction_energy_eV": {"rev-vdW-DF2": -0.08, "r²SCAN+rVV10": -0.02, "optB88-vdW": -0.13, "RPBE": -0.04, "range": "0.11 eV, of values near zero (0.11 eV without RPBE)", "signs": "too near zero to tell"}, "rates": {"about": "By transition-state theory, at kT/h over the highest in free energy of the top and the two sides, with no tunnelling, diffusion or count of equivalent paths. Where two fragments meet, a constant is per site, and is to be multiplied by both coverages. The adsorbate's atoms vibrate harmonically on a rigid slab, with imaginary modes and those under 50 cm⁻¹ raised to that, which understates the entropy of what is loosely bound.", "°C": [200, 300, 400], "forward": {"rev-vdW-DF2_zero_point_change_to_the_top_eV": -0.05, "rev-vdW-DF2_prefactor_over_the_top_at_300_°C_per_s": "2.2e+12", "log10_rate_constant_per_s": {"rev-vdW-DF2": [10.2, 10.6, 10.9], "r²SCAN+rVV10": [10.5, 10.8, 11.1], "optB88-vdW": [8.9, 9.5, 9.9], "RPBE": [9.0, 9.6, 10.0], "range": [1.6, 1.3, 1.2], "range_without_RPBE": [1.6, 1.3, 1.2]}}, "backward": {"rev-vdW-DF2_zero_point_change_to_the_top_eV": -0.02, "rev-vdW-DF2_prefactor_over_the_top_at_300_°C_per_s": "7.6e+11", "log10_rate_constant_per_s": {"rev-vdW-DF2": [8.6, 9.2, 9.6], "r²SCAN+rVV10": [9.6, 9.9, 10.2], "optB88-vdW": [6.8, 7.6, 8.3], "RPBE": [7.9, 8.6, 9.0], "range": [2.8, 2.3, 1.9], "range_without_RPBE": [2.8, 2.3, 1.9]}}}, "in_rev-vdW-DF2": {"apart": {"SiH2SiH2*": "Si to 1 Mo and 1 Si; Si to 2 Mo", "SiH2*": "Si to 2 Mo"}, "along_the_path": {"before": {"eV_against_the_top_on_the_structures_mesh": -0.15, "parting_Si1–Si4_Å": 2.55, "bonded": "Si to 2 Mo and 1 Si (×2); H to 1 Mo (×2)"}, "top": {"eV_against_the_top_on_the_structures_mesh": 0.0, "parting_Si1–Si4_Å": 2.94, "bonded": "Si to 2 Mo and 1 Si (×2); H to 1 Mo (×2)"}, "after": {"eV_against_the_top_on_the_structures_mesh": -0.03, "parting_Si1–Si4_Å": 3.26, "bonded": "Si to 2 Mo and 1 Si (×2); H to 1 Mo (×2)"}}, "at_the_top": {"bonds_to_the_slab_Å": {"Si1–Mo(s)": [2.44, 2.65], "Si1–Si(s)": [2.47], "H2–Mo(s)": [1.85], "Si4–Mo(s)": [2.44, 2.65], "Si4–Si(s)": [2.47], "H6–Mo(s)": [1.85]}, "own_bonds_Å": {"Si1–H2": 1.64, "Si1–H3": 1.5, "Si4–H5": 1.5, "Si4–H6": 1.64}, "bader_charge_e": -0.41, "bader_charges_e": {"Si1": 0.96, "H2": -0.56, "H3": -0.6, "Si4": 0.96, "H5": -0.6, "H6": -0.56}, "work_function_eV": {"clean": 4.92, "with_it": 4.54}, "d_band_centre_of_the_bonded_atoms_when_clean_eV": -0.32, "largest_move_of_a_slab_atom_Å": 0.19, "wavenumbers_cm-1": "113 169 214 219 263 337 370 388 453 491 521 536 1409 1411 1446 1449 2071 2081", "structure_Å": "Si1 0.00 0.00 1.00; H2 -1.47 -0.73 0.97; H3 0.07 0.00 2.51; Si4 2.16 -2.00 1.00; H5 2.15 -1.93 2.51; H6 1.54 -3.52 0.97; Si(s) 0.90 -1.20 -0.96; Mo(s) 0.09 1.49 -0.93; Mo(s) -1.82 -0.56 -0.84; Mo(s) 3.63 -1.81 -0.93; Mo(s) 1.73 -3.86 -0.84"}}, "doubts": ["Some of these results are doubtful; see the notes after them."], "notes_on_the_results": {"doubts": ["On a rigid slab the saddle has no imaginary mode, so its lowest one is left out of the rates."]}, "run_times": ["a search for a fragment's poses with the learned potential PET-MAD (60 atoms): 173 s on 16 vCPUs (AMD EPYC).", "a search for a step's saddles with the learned potential PET-MAD (60 atoms): 577 s on 16 vCPUs (Intel Xeon).", "rev-vdW-DF2 search for a saddle and its ends in our DFT code, with the learned potential PET-MAD choosing the steps (60 atoms): 235 s on 16 vCPUs (AMD EPYC).", "rev-vdW-DF2 relaxation of a slab in our DFT code (54 atoms): 20 s on 16 vCPUs (AMD EPYC).", "rev-vdW-DF2 single point on a slab in our DFT code, with a search for lower electronic states, 3 runs (54 to 60 atoms): 14 to 184 s each on 16 vCPUs (AMD EPYC, Intel Xeon).", "r²SCAN+rVV10 single point on a slab in our DFT code, with a search for lower electronic states, 2 runs (54 to 60 atoms): 105 to 127 s each on 16 vCPUs (AMD EPYC, Intel Xeon).", "optB88-vdW single point on a slab in our DFT code, with a search for lower electronic states, 2 runs (54 to 60 atoms): 19 to 32 s each on 16 vCPUs (AMD EPYC, Intel Xeon).", "RPBE single point on a slab in our DFT code, with a search for lower electronic states, 2 runs (54 to 60 atoms): 16 to 27 s each on 16 vCPUs (AMD EPYC).", "searches for saddles and their ends with a learned potential, and not DFT (60 atoms): 39 s on one shared H100.", "rev-vdW-DF2 force constants of an adsorbate by finite differences in our DFT code (60 atoms): 767 s on 16 vCPUs (AMD EPYC)."]}